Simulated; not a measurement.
{"formula": "La6WO12", "space_group": "R-3", "property": "point defect", "of": {"defect": "O vacancy", "site": ["O", "18f", 0.0372, 0.8095, 0.4045]}, "method": {"name": "HSE06 supercell at one k-point, with the atoms held where r²SCAN left them after a search in PBEsol, and corrected for its size, with a higher spin's energy counted from its closed shell's by a second code", "program": "VASP 6.6.1, with our DFT code for the band gap and the permittivities, our DFT code for the energy of a higher spin against its closed shell, and pydefect 0.10.1 for the correction", "known_error": "Seven anion vacancies' levels were 0.5 eV from measured ones on average. None of those checks against measurement had a state whose energy was counted from its closed shell's by a second code, as one is here."}, "notes": ["The remaining notes are on the crystal's structure and ground state.", "In a wide-gap oxide of Ti, V, Nb, Ta, Mo or W, the gap in r²SCAN is typically 0 to 15% below the measured edge of absorption, by our tests."], "caution": "Some of these results are doubtful; see the notes after them.", "values": {"host_band_gap_eV": 4.57, "stable_charges": [2, 1, 0], "further_charges_may_be_stable": true, "transition_levels": [{"charges": "+2/+1", "above_valence_band_eV": 3.66, "below_conduction_band_eV": 0.91}, {"charges": "+1/0", "above_valence_band_eV": null, "below_conduction_band_eV": null}]}, "structure": {"cell": {"a": 10.305, "c": 9.935}, "sites": [["La", "18f", 0.0477, 0.7916, 0.6487], ["W", "3a", 0, 0, 0], ["O", "18f", 0.0372, 0.8095, 0.4045], ["O", "18f", 0.04, 0.8649, 0.8937]], "relaxed_in": "r²SCAN", "starting_structure": "a calculated one from the Alexandria database"}, "ground_state": {"method": "r²SCAN", "program": "our DFT code", "energy_above_hull_meV_per_atom": 0, "magnetic_order": "none"}, "notes_on_the_results": {"notes": ["Charges from +2 to 0 were calculated, in a supercell of 57 atoms whose images lie 9.9 Å apart. There, at one mean-value k-point, away from Γ, VASP relaxed six defect structures with PBEsol, and then, with r²SCAN, the best at each charge that the defect held. A relaxation stops, often at its first step in the second functional, once it is predicted to gain under 4 meV more in the first or 8 meV in the second, and that gain is counted. One that runs out of steps may have up to 50 meV left. The size correction (after Kumagai and Oba) uses a static permittivity of 20 to 29 by axis. Of two sites it is on the one that is lowest at a charge of +2, by 0.06 eV in PBEsol. Its other charges were started only there, and on another site its levels may differ.", "VASP then ran HSE06 on three of the defect's structures and on the perfect cell, with the atoms held. Those are the states that were stable in r²SCAN or might become so, and the hybrid hasn't tested any other charge. The valence-band top is the perfect cell's highest level, moved by r²SCAN's step from its k-point to the true top, and the gap of 4.6 eV is HSE06's by our DFT code. These values leave out spin–orbit coupling, which narrows the ground state's gap by 0.10 eV.", "As the Fermi level rises through the gap, the defect's charge goes from +2 to +1, then 0. (+2/+1) lies 3.66 eV above the valence-band top and 0.91 eV below the conduction-band bottom. No negative state was found to be stable in the gap.", "At a charge of +2, its 4 nearest La (at first 2.33 to 2.44 Å away) move by 0.1 to 0.3 Å outwards, and its nearest O (at first 2.84 Å away) moves about 0.25 Å inwards. At a charge of +1, with one unpaired electron and 79% of the atoms' spin on four La and one W, its 4 nearest La (at first 2.33 to 2.44 Å away) move about 0.1 Å outwards, and its nearest O (at first 2.84 Å away) moves about 0.15 Å inwards. At a charge of 0, with two unpaired electrons and 38% of the atoms' spin on one W, its 4 nearest La (at first 2.33 to 2.44 Å away) move about 0.1 Å outwards, and its nearest O (at first 2.84 Å away) moves about 0.15 Å inwards.", "Where a closed shell's last filled and first empty orbitals lay close in energy and were at least partly localised, our DFT code relaxed it in r²SCAN both without spin and as a triplet. For the charge of 0, where they lay 0.10 eV apart, the triplet was then relaxed in VASP too, and there it lies 0.50 eV lower than the closed shell, and so takes its place. Our DFT code then ran HSE06 on both spins, each held at its own structure in r²SCAN. The higher spin's energy is VASP's for the closed shell plus our DFT code's difference, and its atoms' spins are our DFT code's, by Hirshfeld's partition. In HSE06 the triplet at 0 is 0.85 eV lower than the closed shell, and takes its place. No state with opposed spins and no net moment was sought.", "No run was made at a negative charge, since the search stops where PBEsol shows no level of the defect's own for more electrons, so such a state isn't ruled out.", "Each charge's spin was chosen at a k-point that splits degenerate levels, and in PBEsol unless another came close there or a triplet was run as above, so a higher one may be the true one.", "The charge +1 is stable by only 0.01 eV, which is within this method's error, so it may not be stable at all. In such a compound of W, HSE06's gap may be too wide as well as too narrow, and the levels' depths err with it.", "At some charges this defect may have a lower structure than the one that is described here, on this site or another. So the values that this is likeliest to change aren't given, and the others are for the structures that were found."]}, "run_times": {"this_property": ["Our DFT code, r²SCAN single point (19 atoms, 54 k-points): 10 s on 4 vCPUs (AMD EPYC).", "Our DFT code, HSE06 single point with band energies (19 atoms, 3×3×3 k-mesh, bands at 3 k-points): 98 s on 16 vCPUs (AMD EPYC).", "Our DFT code, r²SCAN single point with band energies (19 atoms, 81 k-points, bands at 4 k-points): 17 s on 4 vCPUs (AMD EPYC).", "Our DFT code, r²SCAN DFPT Γ-point phonons, permittivity and Born charges with their ground state (19 atoms, 54 k-points, further k-points of its own for the field's response): 55 s on 16 vCPUs (AMD EPYC).", "pydefect, finite-size charge corrections, 8 runs: 2 to 3 s each on 4 vCPUs (AMD EPYC), summing to 22 s.", "Our DFT code, r²SCAN relaxation of a supercell's atoms, to compare its spins, 2 runs (56 atoms, 1 k-point): 2.1 min (3 steps) and 11 min (spin-polarised, 6 steps) on 4 vCPUs (Intel Xeon).", "Our DFT code, HSE06 single point of a supercell, to compare its spins, 2 runs (56 atoms, 1 k-point): 2.3 min and 17 min (spin-polarised) on 4 vCPUs (Intel Xeon).", "Its runs, timed or not, include those on the perfect crystal, and the semilocal search for the defect's structures."]}}